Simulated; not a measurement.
{"formula": "PbZnCo2F8", "space_group": "P2/m", "property": "relaxed structure and formation energy", "method": {"name": "r²SCAN+U (U = 2.3 eV on Co)", "program": "dft", "known_error": "On oxides and halides with a U in our tests, it missed measured formation enthalpies by 0.03 eV per atom and volumes by 1% on average. Its competing phases and elements may have used any of our builds. Put on one zero, their energies agreed within 0.13 meV per atom in nine of ten, but about one magnetic run in fifty ended in another state."}, "notes": ["A learned potential took the relaxation's first steps, and DFT finished it. No distortion of lower symmetry was looked for, except any that an order of spins or orbitals brings, so the crystal may be unstable against one.", "The values with spin–orbit coupling rest on a further run, with no atom moved and the spins started along c. All the others leave it out. In our tests on four compounds of Pb, formation energies lay 0.12 eV per atom below measured enthalpies on average without the coupling, and 0.03 below with it.", "The hull is built from a list of measured and predicted phases of these elements, in the same method. Most of those were relaxed by a learned potential and then loosely by DFT, which in a few left the potential's cell as it was.", "The energies of the metals with a U, and of O₂, F₂ and Cl₂, each have a shift that is fitted to measured formation enthalpies.", "In our tests on fluorides of Cr and Co, the method favoured the metal's higher valence by about 0.2 eV per metal atom, which bears on the energy above the hull.", "A label such as F1 counts that element's sites, in the structure's order.", "The formation energy is relative to fcc Pb, hcp Zn, Co's fitted energy and F₂'s fitted energy.", "Our list of phases has no other structure of this formula, so none was compared.", "Its gap is called direct or indirect in the zone of the magnetic cell, which is twice as large as the crystal's primitive cell and folds its bands.", "In our tests on five chlorides and bromides, the gap in r²SCAN with a U was up to 1.5 eV too narrow. We have tested no fluoride, whose gap may be several eV too narrow.", "r²SCAN+U can choose the wrong magnetic order, or give one to a crystal that really has none."], "caution": "Some of these results are doubtful; see the notes after them.", "values": {"formation_energy_eV_per_atom": -2.403, "energy_above_hull_meV_per_atom": 75, "band_gap_eV": 3.78, "gap_is_direct": true, "least_direct_gap_eV": 3.78, "density_g_per_cm3": 5.59, "volume_Å3_per_atom": 13.44, "magnetic_order": "antiferromagnetic", "kind_of_order_is_decided_in_this_method": true, "net_moment_μB_per_formula_unit": 0.0, "formation_energy_with_spin_orbit_eV_per_atom": -2.372, "band_gap_with_spin_orbit_eV": 3.76, "dimensions_of_bonding": 3, "is_polar": false, "nearest_neighbours_Å": {"Co–F": 2.01, "Zn–F": 2.02, "Pb–F": 2.37}, "neighbours": {"Pb": "6 F (2 at 2.37 and 4 at 2.41 Å) [PbF₆ octahedron, angles 73 to 107°]", "Zn": "6 F (4 at 2.02 and 2 at 2.14 Å) [ZnF₆ octahedron]", "Co": "6 F (2 at 2.01, 2 at 2.10 and 2 at 2.13 Å) [CoF₆ octahedron, angles 67 to 105°]", "F1": "2 Co at 2.13 Å (113° apart) and 1 Pb at 2.37 Å", "F2": "2 Co at 2.10 Å and 1 Zn at 2.14 Å", "F3": "1 Co at 2.01 Å, 1 Zn at 2.02 Å (Co–F–Zn 139°) and 1 Pb at 2.41 Å"}, "shortest_distances_of_other_pairs_Å": {"Co–Co": 3.14, "Pb–Zn": 3.35, "Zn–Co": 3.77, "Pb–Co": 3.86}, "lowest_mixture_of_other_formulas": [{"formula": "CoF2", "space_group": "P4_2/mnm", "share_of_atoms": 0.5, "formation_energy_eV_per_atom": -2.363, "structure_is_from": "the Materials Project"}, {"formula": "Pb2ZnF6", "space_group": "P4_2/ncm", "share_of_atoms": 0.375, "formation_energy_eV_per_atom": -2.59, "structure_is_from": "the Materials Project"}, {"formula": "ZnF2", "space_group": "P4_2/mnm", "share_of_atoms": 0.125, "formation_energy_eV_per_atom": -2.605, "structure_is_from": "the Materials Project"}], "energy_above_that_mixture_meV_per_atom": 75}, "structure": {"cell": {"a": 4.886, "b": 6.694, "c": 4.931, "beta": 91.48}, "sites": [["Pb", "1a", 0, 0, 0], ["Zn", "1b", 0, 0.5, 0], ["Co", "2l", 0.5, 0.2653, 0.5], ["F", "2m", 0.3725, 0, 0.7003], ["F", "2n", 0.3195, 0.5, 0.7123], ["F", "4o", 0.1876, 0.2884, 0.2287]], "relaxed_in": "r²SCAN+U (U = 2.3 eV on Co)", "before_relaxation": {"source": "a calculated one from the Alexandria database", "space_group": "P2/m", "cell": {"a": 4.992, "b": 6.759, "c": 5.012, "beta": 91.62}, "sites": [["Pb", "1a", 0, 0, 0], ["Zn", "1b", 0, 0.5, 0], ["Co", "2l", 0.5, 0.265, 0.5], ["F", "2m", 0.3425, 0, 0.6756], ["F", "2n", 0.3083, 0.5, 0.6978], ["F", "4o", 0.205, 0.2862, 0.2139]]}}, "notes_on_the_results": {"notes": ["Through its 6 F, Pb shares edges with 2 Zn, and corners with 8 Co. Through its 6 F, Zn shares edges with 2 Pb, and corners with 8 Co. Through its 6 F, Co shares edges with 2 Co, and corners with 4 Pb and 4 Zn.", "Occupations of the d shells' natural orbitals, out of 1 for each spin, with U = 2.3 eV on Co: Co, majority 1.00 × 4, 0.99 and minority 1.00 × 2, 0.09, 0.07, 0.03.", "The electrons with a U may settle in several states, and this is the lowest that a search found in this cell."]}, "run_times": {"relaxation_and_ground_state": ["The learned potential PET-OMat, first guess at the structure, which DFT may not use (12 atoms): 8 s on 4 vCPUs (Intel Xeon).", "r²SCAN+U single point, 23 runs: from 3 s (12 atoms, 36 k-points, light settings) to 27 s (12 atoms, 60 k-points, spin-polarised) on 4 vCPUs, summing to 3.9 min.", "r²SCAN+U single point, 4 runs (spin-polarised): from 25 s (12 atoms, 240 k-points) to 57 s (12 atoms, 256 k-points) on 16 vCPUs (Intel Xeon), summing to 2.6 min.", "r²SCAN+U search for the lowest filling of the orbitals, 2 runs (spin-polarised, light settings): 65 s (24 atoms, 12 k-points) and 1.8 min (12 atoms, 20 k-points) on 4 vCPUs (AMD EPYC).", "r²SCAN+U relaxation (12 atoms, 60 k-points, spin-polarised, 8 steps): 21 s on 16 vCPUs (Intel Xeon).", "r²SCAN+U single point with band energies, 4 runs (24 atoms, spin-polarised): from 10 s (16 k-points, bands at 10 k-points) to 42 s (128 k-points, bands at 31 k-points) on 16 vCPUs (Intel Xeon), summing to 1.9 min.", "r²SCAN+U+SOC single point with band energies (24 atoms, 16 k-points, bands at 10 k-points): 45 s on 16 vCPUs (Intel Xeon).", "Together these used 2.0 vCPU-hours."]}}